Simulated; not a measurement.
{"formula": "Ba8Pd4Pt", "space_group": "R-3m", "property": "electric field gradients and quadrupole couplings", "method": {"name": "r²SCAN", "program": "our DFT code", "known_error": "These runs use our DFT code's usual PAW data, as the ground state did."}, "notes": ["The gradients are for atoms at rest. Vzz is the tensor's principal value of largest size. A coupling is the size of eQVzz/h, for the isotope's tabulated quadrupole moment Q (Stone, IAEA, INDC(NDS)-0833, 2021). A site's number counts its element's sites in the structure's order.", "Spin–orbit coupling is left out, which can move the gradients at and beside Pt. In our tests it moved some heavy elements' by next to nothing, and Bi's in Bi₂Se₃ by over half.", "We haven't compared a gradient at Pt with measurement, so the known error doesn't cover it.", "The gradients are those of the magnetic state, whose order, uneven filling of the orbitals or slight distortion can give a site a gradient or an asymmetry that the structure's symmetry forbids. Where it makes a site's atoms differ, the largest is given. An NQR line leaves out the hyperfine field of that order, which would split it."], "caution": "Some of these results are doubtful; see the notes after them.", "values": {"sites": {"Ba1": {"Vzz_1e21_V_per_m2": 1.98, "asymmetry": 0.0, "isotope": "137Ba", "quadrupole_coupling_size_MHz": 11.3, "highest_NQR_line_MHz": 5.64}, "Ba2": {"Vzz_1e21_V_per_m2": -6.97, "asymmetry": 0.27, "isotope": "137Ba", "quadrupole_coupling_size_MHz": 39.8, "highest_NQR_line_MHz": 20.1}, "Pd1": {"Vzz_1e21_V_per_m2": -1.3, "asymmetry": 0.0, "isotope": "105Pd", "quadrupole_coupling_size_MHz": 20.8, "highest_NQR_line_MHz": 6.24}, "Pd2": {"Vzz_1e21_V_per_m2": 2.21, "asymmetry": 0.27, "isotope": "105Pd", "quadrupole_coupling_size_MHz": 35.2, "highest_NQR_line_MHz": 10.4}, "Pt": {"Vzz_1e21_V_per_m2": 3.14, "asymmetry": 0.0, "Vzz_axis": "along c"}}}, "structure": {"cell": {"a": 9.169, "c": 22.208}, "sites": [["Ba", "6c", 0, 0, 0.2562], ["Ba", "18h", 0.1615, 0.8385, 0.5862], ["Pd", "3a", 0, 0, 0], ["Pd", "9e", 0.5, 0, 0], ["Pt", "3b", 0, 0, 0.5]], "relaxed_in": "r²SCAN", "starting_structure": "a calculated one from the Alexandria database"}, "ground_state": {"method": "r²SCAN", "program": "our DFT code", "energy_above_hull_meV_per_atom": 30, "magnetic_order": "ferromagnetic", "kind_of_order_is_decided_in_this_method": false}, "notes_on_the_results": {"notes": ["The gradient at Pd1, Pd2 and Pt is what is left of large parts that cancel. In our repeats of gradients over 0.3 × 10²¹ V/m² that passed our other checks, our DFT code's and VASP's sizes differed by over a quarter at 3 of 36 sites of Pd.", "At Ba1, Ba2, Pd1 and Pd2, a coarser mesh of k-points may change the gradient by up to a quarter, or by 0.04 × 10²¹ V/m² where it is small.", "The remaining notes are on the crystal's structure and ground state.", "The magnetic order is undecided, since no order with opposed spins was tried. DFT often gives a metal weak moments that the real one lacks, so this one's may not be real."]}, "run_times": {"this_property": ["Our DFT code, r²SCAN single point with electric field gradients (13 atoms, 7×7×7 k-mesh, spin-polarised): 9.6 min on 16 vCPUs (Intel Xeon).", "Our DFT code, r²SCAN single point with electric field gradients on a coarser k-mesh as a check (13 atoms, 6×6×6 k-mesh, spin-polarised): 8.6 min on 4 vCPUs (Intel Xeon).", "Together these used 3.1 vCPU-hours."]}}